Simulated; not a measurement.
{"formula": "Ti2RhIrAs2", "space_group": "Pm", "property": "point defect", "of": {"defect": "Ir vacancy", "site": ["Ir", "1b", 0.688, 0.5, 0.5627]}, "method": {"name": "r²SCAN supercell at one k-point, searched from several starting structures in PBEsol, corrected for its size, and set against HSE06's band edges", "program": "VASP 6.6.1, with our DFT code for the band edges and the permittivity, and pydefect 0.10.1 for the correction"}, "notes": ["This method has missed carriers that trap themselves on low-spin Co in its oxides, so it may miss one on Ir and Rh here, and a level near a band edge may in truth be deeper.", "Each charge's spin was chosen at a k-point that splits degenerate levels, and in PBEsol unless another came close there, so a higher one may be the true one.", "The remaining notes are on the crystal's structure and ground state.", "The gap in r²SCAN is typically 20 to 30% too narrow, by our tests."], "caution": "Some of these results are doubtful; see the notes after them.", "structure": {"cell": {"a": 7.2, "b": 4.158, "c": 13.784, "beta": 100.03}, "sites": [["Ti", "1a", 0, 0, 0], ["Ti", "1a", 0.2481, 0, 0.7498], ["Ti", "1a", 0.4985, 0, 0.5006], ["Ti", "1a", 0.7496, 0, 0.2486], ["Ti", "1b", 0.0017, 0.5, 0.5008], ["Ti", "1b", 0.2491, 0.5, 0.2484], ["Ti", "1b", 0.4999, 0.5, 0.0008], ["Ti", "1b", 0.7517, 0.5, 0.751], ["Rh", "1a", 0.187, 0, 0.5628], ["Rh", "1a", 0.6875, 0, 0.0615], ["Rh", "1a", 0.9373, 0, 0.8132], ["Rh", "1b", 0.1865, 0.5, 0.0616], ["Ir", "1a", 0.4375, 0, 0.3124], ["Ir", "1b", 0.4377, 0.5, 0.813], ["Ir", "1b", 0.688, 0.5, 0.5627], ["Ir", "1b", 0.9373, 0.5, 0.3127], ["As", "1a", 0.1251, 0, 0.3755], ["As", "1a", 0.3745, 0, 0.1239], ["As", "1a", 0.6256, 0, 0.8752], ["As", "1a", 0.8759, 0, 0.6259], ["As", "1b", 0.1239, 0.5, 0.875], ["As", "1b", 0.374, 0.5, 0.625], ["As", "1b", 0.6247, 0.5, 0.375], ["As", "1b", 0.8744, 0.5, 0.1241]], "relaxed_in": "r²SCAN", "starting_structure": "a calculated one from the Open Quantum Materials Database"}, "values": {"host_band_gap_eV": 1.73, "stable_charges": null, "transition_levels": [{"charges": "+1/0", "above_valence_band_eV": null, "below_conduction_band_eV": null}], "formation_energy_with_fermi_level_at_valence_band_top_eV": {"+1": 0.74, "0": null}, "formation_energy_with_fermi_level_in_mid_gap_eV": 1.6, "growth_for_these_energies": {"favours_the_defect": "most", "chemical_potentials_from_elements_at_0_K_eV": {"Ir": -0.78}, "in_equilibrium_with": ["solid Ti₃Rh₂IrAs₃ from our own calculations", "solid TiAs from the Materials Project"]}, "opposite_growth": {"chemical_potentials_from_elements_at_0_K_eV": {"Ir": -0.42}, "in_equilibrium_with": ["solid Ti₃Rh₂IrAs₃ from our own calculations", "solid IrAs₂ from the Materials Project", "solid TiIr₃ from the Materials Project"], "adds_to_formation_energy_eV": 0.36}, "unpaired_electrons": {"+1": 0, "0": 1}}, "ground_state": {"method": "r²SCAN", "program": "our DFT code", "energy_above_hull_meV_per_atom": 0, "magnetic_order": "none"}, "notes_on_the_results": {"notes": ["Charges from +3 to −3 were calculated, in a supercell of 96 atoms whose images lie 11.0 Å apart. There, at one mean-value k-point, away from Γ, VASP relaxed 17 defect structures with PBEsol, and then, with r²SCAN, the best at each charge that the defect held. A relaxation stops, often at its first step in the second functional, once it is predicted to gain under 4 meV more in the first or 8 meV in the second, and that gain is counted. One that runs out of steps may have up to 50 meV left. The size correction (after Kumagai and Oba) uses a static permittivity of 24. Of three sites it is on the one that is lowest at a charge of +1, by 0.02 and 0.04 eV in PBEsol. Its other charges were started only there, and on another site its levels may differ. Of the four sites that Ir has, only three were calculated.", "Aligned by the mean electrostatic potential, HSE06's valence-band top lies 0.23 eV below r²SCAN's, and its conduction-band bottom 0.38 eV above r²SCAN's, whose gap is 1.12 eV with the supercell's settings. These values leave out spin–orbit coupling, which narrows the ground state's gap by 0.10 eV. Unless it is said below, a deep level stays put while those edges move, so its depth changes by that edge's shift.", "It isn't clear whether one of its orbitals shifts with a band edge from r²SCAN to HSE06, which leaves its donor level (between 0.36 and 0.74 eV below the conduction-band bottom) and its acceptor level (between 1.01 and 1.40 eV above the valence-band top) unsettled.", "At a charge of +1, its 4 nearest Ti (at first 2.55 Å away) move about 0.2 Å inwards, and its 4 nearest As (at first 2.55 Å away) move about 0.05 Å inwards. At a charge of −1, with two unpaired electrons and 64% of the atoms' spin on four Ti, its 4 nearest Ti (at first 2.55 Å away) move about 0.25 Å inwards, and its 4 nearest As (at first 2.55 Å away) move about 0.1 Å inwards.", "At a charge of 0 the defect can capture an electron from the conduction-band bottom, which frees 1.08 eV. Its luminescence isn't settled, since its level (0/−1) turns on whether one of its orbitals moves with a band edge, which is in doubt, so these numbers are only for information. The atoms then move, by 0.8 amu^½ Å in mass-weighted distance, and give 0.09 eV to phonons, so the emission peaks at 0.99 eV. Of that relaxation, 0.03 eV is the correction for the cell's size, mostly for the ions' polarisation beyond it. The motion and its forces are only those within the cell. They relax too little within the cell for the phonons' energy to be told from noise, but by a classical estimate the band is 0.16 eV wide at half its height at 300 K. As it came, that energy is 28 meV, for a Huang–Rhys factor of 3.3, which is only for information. The two states' parabolas cross 2.7 eV up, which is the classical barrier to capture without light. Any error in HSE06's gap passes into these energies. This capture is at the level (0/−1), 0.64 eV above the valence-band top and 1.08 eV below the conduction-band bottom. That isn't among the levels above, since the state at a charge of 0 misses being stable by 0.36 eV where it comes nearest. In that state, with one unpaired electron and 64% of the atoms' spin on four Ti, its 4 nearest Ti (at first 2.55 Å away) move about 0.25 Å inwards, and its 4 nearest As (at first 2.55 Å away) move about 0.1 Å inwards.", "These further numbers aren't settled. A state at a charge of −3 isn't counted, since a carrier is too loosely held for this method to be trusted on its energy. If it is counted, then by r²SCAN's own states, at +1, 0, −1, −2 and −3, (−1/−3) lies 0.08 eV below the conduction-band bottom. A carrier in a wide orbital is counted from its band edge there, and moves with it from r²SCAN to HSE06. The energy of so spread an electron depends on the cell. At its one k-point, the perfect crystal's lowest empty level lies 0.25 eV above the conduction-band bottom.", "The charge 0 misses being stable by 0.36 eV. But its electron is taken to move with the conduction-band bottom from r²SCAN to HSE06, which adds 0.38 eV, while those at −1 aren't, in much the same structure. So it may be stable, and its energy and levels aren't settled. Two or more of the vacancy's holes can bond the anions around it in many ways, and the search began from few of those. In our tests on cations' vacancies a wider one lowered some states by over 1 eV, and changed the stable charges of 25 of 38, mostly by adding a positive one low in the gap. So at the charges that hold that many holes the energy may be too high, and a stable charge or a level may be missing or wrong. A separate search, for the crystal's doping limits, found this defect lower, with a formation energy at the valence-band top of 4.26 eV at a charge of −2 and 5.90 eV at −3, though perhaps on another site. So a stable charge or a level may be missing or wrong here. Whether a charge more negative than 0 is stable isn't known, since that turns on an energy that this method can't give.", "These numbers aren't settled, and are only for information. The charges that came out stable are +1 and −1. With the Fermi level at the valence-band top, the formation energy came out at 2.11 eV at a charge of 0, 2.75 eV at −1 and 4.75 eV at −2. Counted from the valence-band top, the runs put the level (+1/−1) at 1.01 eV."], "on_the_method": {"known_error": "This sort of defect wasn't checked systematically, but donors' levels deeper than 0.1 eV were 0.4 eV from measured ones on average, and anion vacancies' 0.6 eV; formation energies were 0.5 eV off for Schottky and Frenkel pairs, nearly all in halides, and a like calculation of neutral oxygen vacancies was 0.8 eV off."}}, "run_times": {"this_property": ["Our DFT code, r²SCAN single point (24 atoms, 30 k-points): 29 s on 4 vCPUs (AMD EPYC).", "Our DFT code, HSE06 single point with band energies (24 atoms, 40 k-points, bands at 4 k-points): 4.5 min on 32 vCPUs (AMD EPYC).", "Our DFT code, r²SCAN single point with band energies (24 atoms, 48 k-points, bands at 4 k-points): 16 s on 16 vCPUs (AMD EPYC).", "Our DFT code, r²SCAN DFPT Γ-point phonons, permittivity and Born charges with their ground state (24 atoms, 70 k-points, further k-points of its own for the field's response): 5.5 min on 16 vCPUs (AMD EPYC).", "pydefect, finite-size charge corrections, 21 runs: 2 to 4 s each on 4 vCPUs, summing to 61 s.", "Its runs, timed or not, include those on the perfect crystal, and any on an element, but not those behind its hull of competing phases."]}}